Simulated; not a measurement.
{"formula": "WCo", "space_group": "P6_3/mmc", "property": "plasma frequency and Fermi velocity", "method": {"name": "r²SCAN", "program": "The DFT code and BoltzTraP2 26.3.1", "known_error": "In our tests on 28 metals, its plasma frequencies missed the measured ones by 13% in the median and were mostly too high, most of all in the magnets Fe and FeSn, at 1.7 and 2.6 times the measured."}, "notes": ["BoltzTraP2 interpolated the bands from 120 irreducible k-points. The sums over the Fermi surface are at 300 K, without spin–orbit coupling. The plasma frequency is Drude's, unscreened. All electrons are taken to have one mean free path λ, which isn't calculated. Correlations that make electrons heavier are left out.", "These are the figures of the magnetic order that is given, and can change much with that order.", "The remaining notes are on the crystal's structure and ground state.", "r²SCAN puts the magnetic metals Cr, Fe and Co too low in energy beside many of their compounds, so one that has been made can seem unstable, most of all where that element is among its competing phases."], "caution": "The crystal's structure or ground state is in some doubt; see the notes after the results.", "values": {"plasma_frequency_eV": 2.12, "rms_fermi_velocity_1e5_m_per_s": 2.18, "resistivity_times_mean_free_path_1e-16_ohm_m2": 25.5, "lowest_plasma_frequency_eV": 2.02, "highest_plasma_frequency_eV": 2.16, "resistivity_times_mean_free_path_along_best_axis_1e-16_ohm_m2": 25.3, "resistivity_times_mean_free_path_along_worst_axis_1e-16_ohm_m2": 26.0}, "structure": {"cell": {"a": 4.819, "c": 7.713}, "sites": [["W", "2a", 0, 0, 0], ["W", "4f", "1/3", "2/3", 0.0741], ["Co", "6h", 0.8249, 0.6498, 0.25]], "relaxed_in": "r²SCAN", "starting_structure": "a calculated one from the Open Quantum Materials Database"}, "ground_state": {"method": "r²SCAN", "program": "dft", "energy_above_hull_meV_per_atom": 137, "magnetic_order": "antiferromagnetic", "kind_of_order_is_decided_in_this_method": false}, "notes_on_the_results": {"notes": ["The plasma frequency is 2.16 eV in the ab plane and 2.02 along c, with a root mean square of 2.12. On their own k-mesh, these sums have 0.47 states per eV and atom at the Fermi level.", "The resistivity times λ is 25.3 × 10⁻¹⁶ Ω m² in the ab plane and 26.0 along c, with a harmonic mean of 25.5.", "The remaining notes are on the crystal's structure and ground state.", "Another structure of this formula, one built by analogy with a form of MoCo, in space group R-3m, lies 40 meV per atom below the crystal.", "The magnetic order is undecided, since the lowest states are too close to rank with confidence. DFT often gives a metal weak moments that the real one lacks, so this one's may not be real."]}, "run_times": {"this_property": ["r²SCAN single point with band energies, 3 runs (12 atoms, 700 k-points, spin-polarised): from 33 s (bands at 56 k-points) to 79 s (bands at 320 k-points) on 16 vCPUs (Intel Xeon), summing to 2.9 min.", "BoltzTraP2, band interpolation and Boltzmann transport, 2 runs (12 atoms, 20 bands): 4 s (56 irreducible k-points) and 5 s (120 irreducible k-points) on 4 vCPUs (AMD EPYC).", "Together these used 47 vCPU-minutes."]}}